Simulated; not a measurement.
{"formula": "Y5Cr2C7", "space_group": "Cmmm", "property": "orbital make-up of the electronic states", "method": {"name": "r²SCAN, with Löwdin's projections of the states", "program": "our DFT code", "known_error": "In our tests on 61 crystals, our DFT code and VASP agreed within 0.05 eV on a centre and 1 point on a share nine times in ten, but another choice of orbitals often changes a share by 10 to 60% of itself, and typically moves a centre by 0.1 eV, or by 0.3 for an early metal's d and 0.7 for a metal's p."}, "notes": ["Our DFT code projects the states on free atoms' orbitals, made orthogonal by Löwdin's method, and our own script averages over energy, so counts and shares are approximate.", "A shell's centre is the mean energy of the middle 80% of its filled states, over all its element's atoms, and its marks are the means around their 10% and 90% points. Its count includes its share of the bonds, so a formally empty shell has one too.", "Energies are from the Fermi level, and states are counted down to −17 eV. A shell may have gaps between its marks, so its centre is a mean and needn't be a level. Weight in a distant band can pull a mark far out, and the centre too.", "Densities of states are of both spins, and are converged to about 5%, except beside narrow peaks and in dips. Those at the Fermi level are averaged over about 0.1 eV, so beside a steep edge they take in its tail.", "The rest of the states lies in shells that aren't named, such as most elements' outer s, or in no orbital, as between the atoms. Most metals' empty p shells aren't projected on, so their neighbours' counts and shares take in part of that weight.", "The d shell of Y is wide enough to take in part of the neighbours' states, so its weight in the filled states and at the Fermi level can be too high.", "The remaining notes are on the crystal's structure and ground state.", "r²SCAN puts the magnetic metals Cr, Fe and Co too low in energy beside many of their compounds, so one that has been made can seem unstable, most of all where that element is among its competing phases.", "r²SCAN can give a metal moments that are too large, or that the real one lacks, and can choose the wrong order."], "structure": {"cell": {"a": 7.823, "b": 14.47, "c": 3.492}, "sites": [["Y", "2a", 0, 0, 0], ["Y", "8q", 0.2047, 0.3685, 0.5], ["Cr", "4i", 0, 0.2094, 0], ["C", "2b", 0.5, 0, 0], ["C", "4e", 0.25, 0.25, 0], ["C", "4g", 0.3278, 0, 0], ["C", "4j", 0, 0.1298, 0.5]], "relaxed_in": "r²SCAN", "starting_structure": "a guess, made by putting other elements into a structure that a learned potential had relaxed, and scaling its cell"}, "values": {"filled_shells": {"Y 4d": {"electrons_per_atom": 2.0, "centre_eV": -3.18, "lower_mark_eV": -9.3, "upper_mark_eV": -0.5}, "Cr 3d": {"electrons_per_atom": 4.8, "centre_eV": -2.41, "lower_mark_eV": -5.1, "upper_mark_eV": -0.6}, "C 2p": {"electrons_per_atom": 3.2, "centre_eV": -3.53, "lower_mark_eV": -7.9, "upper_mark_eV": -1.5}}, "states_at_the_fermi_level_per_eV_per_atom": 0.29, "mean_states_per_eV_per_atom_in_ranges_from_the_fermi_level": {"−1.5 to 0 eV": 0.35, "−0.3 to 0 eV": 0.3, "0 to 0.3 eV": 0.29, "0 to 1.5 eV": 0.42}, "shares_at_the_fermi_level_percent": {"Y 4d": 39, "Cr 3d": 35, "C 2p": 15, "the rest": 11}, "states_at_the_fermi_level_per_eV_per_atom_of_its_element": {"Y 4d": 0.31, "Cr 3d": 0.7, "C 2p": 0.086}}, "ground_state": {"method": "r²SCAN", "program": "our DFT code", "energy_above_hull_meV_per_atom": 50, "magnetic_order": "antiferromagnetic"}, "notes_on_the_results": {"notes": ["Within 1.5 eV of the Fermi level the density of states, per eV and atom and averaged over about 0.1 eV, is highest (0.70) at +1.20 eV. It stays above half of that from +0.48 to +1.48 eV. Within 1.5 eV of the Fermi level it is lowest (0.24) at +0.35 eV."]}, "run_times": {"this_property": ["Our DFT code, r²SCAN single point with density of states (28 atoms, 150 k-points, 855-point k-mesh for the density of states, spin-polarised): 96 s on 16 vCPUs (AMD EPYC)."]}}